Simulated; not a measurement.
{"property": "formation energy and charge levels of a defect in a 2D semiconductor or insulator", "host": "monolayer HfSe₂ (1T)", "formula": "HfSe2", "defect": "an interstitial of N inside the layer", "symbol": "N_i", "series": ["Interstitials in monolayer HfSe₂, with what is put in changing", "Monolayers with N as an interstitial, with the host changing"], "method": "Plane-wave PAW DFT in our DFT code, on a free-standing monolayer that repeats only in its plane, with no symmetry and no vibrations. r²SCAN+rVV10 made 76 rough relaxations in a cell of 36 sites at one k-point, from different sites, remade bonds, random moves and net spins, and from the lowest neutral shapes among 120 relaxations in a learned potential. The search had no starts from the learned potential PET-MAD. In 3,051 other cases its starts gave a neutral form over 0.1 eV (4% of a typical gap) below the other first starts' in 1.0%, and such a form of another defect in 2.4%. That test covered only neutral states. r²SCAN+rVV10 relaxed the lowest few at each charge in the main cell of 108 sites at Γ, and HSE06, which has no dispersion here, relaxed the lowest few of those, and each charge's shape at the next. r²SCAN+rVV10 also tried HSE06's lowest. rev-vdW-DF2 relaxed only r²SCAN+rVV10's lowest, or failing that HSE06's. Each of these three functionals has its own lattice, which is held. Forces were brought under 0.025 eV/Å. The charges from −2 to +2 were tried. The screened hybrid is a single point on HSE06's structure. It is r²SCAN with a share of exact exchange that follows the sheet's calculated screening, from 8% at short range to 100% at long range. Spin–orbit coupling is only in the values that name it, which are single points with any moment along the normal. Each listed charge's lowest state in the main cell was tested by our DFT code's search for lower electronic states. A charged cell is corrected to a lone defect by our own form of the dielectric-slab correction (after Komsa and others, Phys. Rev. X 4, 031044), with r²SCAN+rVV10's static polarisabilities and the far atoms' potentials.", "lab_check_and_known_error": "This kind missed its lab check for levels, sites and ionisation energies, and passed it for the type of doping. The levels were measured by tunnelling in Mo and W dichalcogenides on substrates, while these sheets are free, and are themselves uncertain by 0.1 to 0.35 eV. With spin–orbit shifts added, HSE06's one-electron levels missed 21 measured depths by 0.30 eV on average (14% of the gap, against a mark of 10%), mostly by being shallower, and ordered 87% of clearly different pairs rightly. Its charge transition levels missed 12 by 0.29 eV (15%), the screened hybrid's by 0.27 (14%), and both ordered only 55% rightly. HSE06 had the measured type of doping in 24 of 26 cases, and the site, shape or spin in 10 of 14, some of them measured on thicker crystals, and two hosts' ionisation energies missed by 3% on average. Before doubtful measurements were set aside those were 25 of 29, 10 of 15 and, for three hosts, 6%. No formation energy was checked against a measurement. In r²SCAN+rVV10, and mostly in Mo and W dichalcogenides, a cell about twice as large moved formation energies and levels by 0.02 eV on average (under 1% of the mean energy or gap), though a shallow carrier's can move by 0.2. In that functional VASP repeated 49 formation energies to 0.02 eV on average (0.7% of their mean size), and 99 levels to under 0.01 eV (0.3% of the gap). In 59 cases from across this kind, a search with three times the starts found an HSE06 state that was over 0.1 eV lower (4% of a typical gap) at 10 of 195 charges, by up to 0.85 eV, though at none in a Mo or W dichalcogenide.", "definitions": "A defect counts as named while its guests stay near their sites and no other atom leaves its own by most of a bond. Other defects of the same atoms, such as swaps, weren't searched in full. Charge transition levels are thermodynamic, between the lowest shapes and spins found at each charge, and include the weakly screened energy of charging a sheet in vacuum. Of the band gaps, only the screened hybrid's and G₀W₀'s have that energy too, so a level just beyond another method's edge (a negative depth) can be inside a free sheet's gap. The screened hybrid's depths can be a few tenths of an eV too large, as its gap is mostly wider than G₀W₀'s and lacks spin–orbit coupling. A substrate or a dielectric would narrow the gap, and make donors and acceptors shallower. A carrier spreads over the cell if its mean weight on the outer half of the atoms is over 60% of that on all. A charge that is only such a carrier isn't counted, and a method that doesn't hold a charge has no value for its levels. A defect that is positive at mid-gap acts as a donor, and one that is negative as an acceptor, while a neutral one may still be a deep trap. There two charges are given where a level lies within 0.1 eV, and a neutral defect's spread carrier counts as given up. The screening length is 2π times the in-plane polarisability. One-electron levels are Kohn–Sham eigenvalues above that method's valence band, aligned by the far atoms with no charge correction. They're among the ten bands on either side of the last filled one, less those that spread over the cell. Without spin or spin–orbit coupling each holds two electrons. HSE06's solid reservoirs have r²SCAN+rVV10's cells, which are scaled to its own minimum unless they hold layers, chains or molecules. In a limit that is rich in one of the host's elements, the monolayer sets the other's, and no further compound is considered. A method in which the monolayer is unstable against its elements has no such limits. Heights count from the bent sheet, and nearest atoms are in Å from the defect's middle, with z along the normal. Moments are Hirshfeld's. A small v is a vacancy.", "notes": ["At the charge +2, r²SCAN+rVV10 didn't hold a further hole at the defect.", "At the charge +1, HSE06 didn't hold a further hole at the defect.", "At the charge -2, r²SCAN+rVV10 didn't hold a further electron at the defect."], "host_values": {"lattice_constants_Å": {"HSE06": [3.771], "r²SCAN+rVV10": [3.755], "rev-vdW-DF2": [3.75]}, "bonds_in_HSE06_Å": {"Hf–Se": [2.68]}, "band_gap_eV": {"HSE06": 1.36, "screened hybrid": 2.06, "r²SCAN+rVV10": 0.95, "rev-vdW-DF2": 0.57, "r²SCAN+rVV10 with spin–orbit coupling": 0.78, "G₀W₀ from r²SCAN, on HSE06's structure": 2.03}, "valence_band_from_the_vacuum_eV": {"HSE06": -6.14, "screened hybrid": -6.49, "r²SCAN+rVV10": -5.9, "rev-vdW-DF2": -5.69, "r²SCAN+rVV10 with spin–orbit coupling": -5.71}, "static_screening_length_in_r²SCAN+rVV10_Å": 133.8, "formation_energy_eV_per_formula_unit": {"HSE06": -4.65, "r²SCAN+rVV10": -4.4, "rev-vdW-DF2": -3.82}}, "formation_energy_when_neutral_eV": {"caution": "Some of these results are doubtful; see the notes after them.", "from N₂ gas": {"HSE06": 1.49, "r²SCAN+rVV10": 1.02, "rev-vdW-DF2": 0.65}, "notes_on_the_results": {"caution": ["A carrier spreads over the cell, so this value depends on the cell's size. In r²SCAN+rVV10 it moves by +0.31 eV from Γ to the zone's boundary."]}}, "energy_released_as_the_free_neutral_atom_joins_the_sheet_eV": {"HSE06": 3.41, "r²SCAN+rVV10": 3.77, "rev-vdW-DF2": 4.51}, "charge_with_the_Fermi_level_at_mid_gap": {"HSE06": "-1", "screened hybrid": "-1", "r²SCAN+rVV10": "-1", "rev-vdW-DF2": "-1"}, "charges_stable_within_the_gap": {"HSE06": [0, -1], "screened hybrid": [0, -1]}, "charge_transition_levels": [{"transition": "(0/-1)", "caution": "Some of these results are doubtful; see the notes after them.", "from_the_vacuum_eV": {"HSE06": -5.94, "screened hybrid": -5.97, "r²SCAN+rVV10": -5.73, "rev-vdW-DF2": -5.53, "r²SCAN+rVV10 with spin–orbit coupling": -5.56}, "above_the_valence_band_eV": {"HSE06": 0.19, "screened hybrid": 0.52, "r²SCAN+rVV10": 0.16, "rev-vdW-DF2": 0.16, "r²SCAN+rVV10 with spin–orbit coupling": 0.16}, "below_the_conduction_band_eV": {"HSE06": 1.17, "screened hybrid": 1.54, "r²SCAN+rVV10": 0.79, "rev-vdW-DF2": 0.41, "r²SCAN+rVV10 with spin–orbit coupling": 0.63}, "notes_on_the_results": {"caution": ["A carrier spreads over the cell, so this is a shallow, band-like level whose depth is mostly set by the cell's size, above all in the screened hybrid. In r²SCAN+rVV10 it moves by -0.23 eV from Γ to the zone's boundary."]}}], "agreement_of_the_methods": "HSE06, r²SCAN+rVV10 and rev-vdW-DF2 agree on the sign of the formation energy from the elements, and span 0.84 eV, or 56% of the largest. HSE06, screened hybrid, r²SCAN+rVV10 and rev-vdW-DF2 agree on its charge at mid-gap. From the vacuum, the 4 functionals' (0/-1) levels span 0.44 eV, or 32% of HSE06's gap.", "states": [{"charge": 0, "method": "HSE06", "net_spin_μB": 1, "structure": "One N lies 0.75 Å from the sheet's middle plane, bridging two atoms, with 1 Se at 1.86 Å and 3 Hf at 2.04 and 2.19 (×2) Å. Of the host's atoms, these have drawn together: Hf–Hf from 3.77 to 3.39 Å. Of the host's atoms, these have drawn apart: Hf–Se from 2.68 to 3.79 Å. The sheet bends by 0.2 Å across the cell.", "Bader_charges_e": ["N -1.54"], "holes_spread_over_the_cell": 1, "one_electron_levels_in_the_gap_eV": {"HSE06": [], "r²SCAN+rVV10 with spin–orbit coupling": []}, "nearest_atoms": ["N 0.00 0.00 -0.79", "Se -0.83 0.48 -2.39", "Hf 1.52 -0.88 0.25", "Hf -0.28 2.12 -0.34", "Hf -1.98 -0.82 -0.34", "Se 1.56 1.38 1.61", "Se -0.41 -2.04 1.61", "Se -2.18 1.26 1.34", "Se 3.45 0.10 -1.44", "Se 1.64 -3.04 -1.44", "Se 1.67 3.39 -1.66", "Se -2.10 -3.14 -1.65"]}, {"charge": -1, "method": "HSE06", "net_spin_μB": 0, "structure": "One N lies 0.75 Å from the sheet's middle plane, bridging two atoms, with 1 Se at 1.86 Å and 3 Hf at 2.05 and 2.19 (×2) Å. Of the host's atoms, these have drawn together: Hf–Hf from 3.77 to 3.39 Å. Of the host's atoms, these have drawn apart: Hf–Se from 2.68 to 3.79 Å. The sheet bends by 0.2 Å across the cell.", "Bader_charges_e": ["N -1.54"], "one_electron_levels_in_the_gap_eV": {"HSE06": [], "r²SCAN+rVV10 with spin–orbit coupling": []}, "charge_correction_eV": 0.42, "nearest_atoms": ["N 0.00 0.00 0.79", "Se -0.82 -0.48 2.39", "Hf 1.53 0.89 -0.24", "Hf -0.28 -2.12 0.33", "Hf -1.98 0.82 0.34", "Se 1.57 -1.37 -1.61", "Se -0.41 2.05 -1.60", "Se -2.18 -1.25 -1.34", "Se 3.45 -0.11 1.45", "Se 1.63 3.04 1.46", "Se 1.67 -3.39 1.64", "Se -2.10 3.14 1.67"]}], "run_times": ["r²SCAN+rVV10 single point in our DFT code (36 atoms): 17 s on 4 vCPUs (AMD EPYC).", "r²SCAN+rVV10 rough relaxations of the search, up to eight in turn, in our DFT code, 14 runs (37 atoms): 107 to 1,482 s each on 4 vCPUs (AMD EPYC 9755).", "relaxations with a learned potential, and not DFT (37 atoms): 5 s on one shared H100.", "r²SCAN+rVV10 single point in our DFT code, 4 runs (108 to 109 atoms): 94 to 294 s each on 16 vCPUs (AMD EPYC, AMD EPYC 9755).", "r²SCAN+rVV10 relaxation in our DFT code, 10 runs (109 atoms): 268 to 1,843 s each on 16 vCPUs (AMD EPYC 9755).", "HSE06 single point in our DFT code (108 atoms): 19 s on one H100.", "HSE06 relaxation in our DFT code, 4 runs (109 atoms): 17 to 49 s each on one H100.", "HSE06 search for a lower electronic state in our DFT code, 2 runs (109 atoms): 90 to 114 s each on one H100.", "r²SCAN+rVV10 search for a lower electronic state in our DFT code (109 atoms): 1,202 s on 16 vCPUs (AMD EPYC 9755).", "screened hybrid single point in our DFT code (108 atoms): 45 s on one H200.", "screened hybrid single point with a search for a lower electronic state in our DFT code, 2 runs (109 atoms): 84 to 326 s each on one H100.", "rev-vdW-DF2 single point in our DFT code (108 atoms): 130 s on 16 vCPUs (AMD EPYC).", "rev-vdW-DF2 relaxation with a search for a lower electronic state in our DFT code, 2 runs (109 atoms): 261 to 671 s each on 16 vCPUs (AMD EPYC 9755).", "r²SCAN+rVV10 spin–orbit single point in our DFT code (108 atoms): 25 s on one H200.", "r²SCAN+rVV10 spin–orbit single point with a search for a lower electronic state in our DFT code, 2 runs (109 atoms): 32 to 72 s each on one H100.", "r²SCAN+rVV10 search for a lower electronic state in our DFT code, in which at least one calculation stopped for want of memory (109 atoms): 667 s on 16 vCPUs (AMD EPYC 9755).", "r²SCAN+rVV10 search for a lower electronic state in our DFT code (109 atoms): 20 s on one H100."]}